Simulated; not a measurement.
{"formula": "ZnS", "space_group": "R3m", "property": "band gap", "method": {"name": "HSE06, without phonons or spin–orbit coupling, but for the values that name the coupling", "program": "dft", "known_error": "In our tests on 150 semiconductors to which it gave 1 to 4 eV, HSE06 missed the measured gap by 0.3 eV on average, and was up to about 1 eV too narrow in ionic ones."}, "structure": {"cell": {"a": 3.807, "c": 46.802}, "sites": [["Zn", "3a", 0, 0, 0], ["Zn", "3a", 0, 0, 0.1334], ["Zn", "3a", 0, 0, 0.2667], ["Zn", "3a", 0, 0, 0.4001], ["Zn", "3a", 0, 0, 0.5335], ["S", "3a", 0, 0, 0.0499], ["S", "3a", 0, 0, 0.1833], ["S", "3a", 0, 0, 0.3166], ["S", "3a", 0, 0, 0.45], ["S", "3a", 0, 0, 0.5834]], "relaxed_in": "r²SCAN", "starting_structure": "a measured one from the Crystallography Open Database"}, "values": {"band_gap_eV": 3.43, "gap_type": "direct", "valence_top_at": "Γ", "conduction_bottom_at": "Γ", "least_direct_gap_eV": 3.43, "band_gap_with_spin_orbit_eV": 3.41}, "measured": ["Measured on ZnS (cubic, F-43m): band gap 3.67 eV (298 K).", "Measured on ZnS (β, zincblende, F-43m): band gap 3.84 eV.", "Measured on ZnS (phase not stated): band gap 3.66 eV (300 K).", "Measured on ZnS (sphalerite, F-43m): band gap 3.6 eV.", "Measured on ZnS (sphalerite, F-43m): band gap 3.6 eV (at Γ)."], "ground_state": {"method": "r²SCAN", "program": "dft", "energy_above_hull_meV_per_atom": 0, "band_gap_eV": 2.76, "magnetic_order": "none"}, "notes_on_the_results": {"notes": ["The gap with spin–orbit coupling is HSE06's, less the 0.02 eV that the coupling takes from the gap in r²SCAN on this structure."]}, "run_times": {"this_property": ["HSE06 single point (10 atoms, 64 k-points): 29 s on 16 vCPUs (AMD EPYC).", "r²SCAN+SOC single point with band energies (10 atoms, 64 k-points, with a search for the band edges): 80 s on 16 vCPUs (Intel Xeon).", "Together these used 29 vCPU-minutes.", "Of these, the runs added for a study of the band edges with spin–orbit coupling used 21 vCPU-minutes."]}}